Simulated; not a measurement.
{"formula": "BaB4S7", "space_group": "Pmn2_1", "property": "second-order optical susceptibility", "method": {"name": "r²SCAN perturbation theory to third order, for the electrons at low frequency with the ions held", "program": "The DFT code, with our own scripts for the figures over directions", "known_error": "In our tests on 17 crystals with gaps over 1.5 eV in r²SCAN, a main entry was typically 15% from the one measured with infrared light and at worst 3 times it, in NaNO₂, and small entries were far rougher."}, "notes": ["The response has local fields but no excitons, and keeps r²SCAN's own gap, which is about 3.2 eV on its k-mesh, though a mesh can miss the band edges.", "d is half of χ⁽²⁾, in Voigt's notation with x, y and z along a, b and c. Symmetry, and Kleinman's at low frequency, gives the entries that aren't listed, and all change sign in the inverted crystal.", "A powder's d is Kurtz and Perry's root mean square over orientations, which ignores phase matching. The largest d is a size, without its sign.", "The remaining notes are on the crystal's structure and ground state.", "The gap in r²SCAN is typically 20 to 30% too narrow, by our tests."], "values": {"powder_d_pm_per_V": 8.37, "largest_d_with_pump_and_harmonic_polarised_alike_pm_per_V": 17.6, "light_polarised_for_that_d": "along c", "d_pm_per_V": {"d33": -17.6, "d31": 8.16, "d32": 4.79}, "refractive_indices_for_light_polarised": {"along a": 2.427, "along b": 2.423, "along c": 2.458}, "miller_ratio_pm_per_V": 0.07}, "structure": {"cell": {"a": 13.388, "b": 5.581, "c": 5.38}, "sites": [["Ba", "2a", 0, 0.1987, 0], ["B", "4b", 0.1243, 0.6715, 0.4076], ["B", "4b", 0.248, 0.1761, 0.4302], ["S", "2a", 0, 0.8093, 0.5247], ["S", "4b", 0.1284, 0.7126, 0.0527], ["S", "4b", 0.1283, 0.3415, 0.5037], ["S", "4b", 0.2371, 0.8459, 0.5536]], "relaxed_in": "r²SCAN", "starting_structure": "a calculated one from the Alexandria database"}, "ground_state": {"method": "r²SCAN", "program": "dft", "energy_above_hull_meV_per_atom": 15, "magnetic_order": "none"}, "notes_on_the_results": {"notes": ["Miller's ratio is the powder's d over the cube of the mean linear susceptibility. The run bounds its own numerical error at 0.01 pm/V in an entry of d."]}, "run_times": {"this_property": ["r²SCAN DFPT Raman tensors and χ⁽²⁾ with their ground state (24 atoms, 18 k-points, 50-point k-mesh for the density and further k-points of its own for the field's response): 2.1 min on 16 vCPUs (Intel Xeon)."]}}